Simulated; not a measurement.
{"formula": "Mg5Pt4Sn", "space_group": "P4/mmm", "property": "relaxed structure and formation energy", "method": {"name": "r²SCAN", "program": "our DFT code", "known_error": "On alloys and other crystals with few anions or none in our tests, it missed measured formation enthalpies by 0.05 eV per atom and volumes by 1.5% on average. Its competing phases and elements may have used any of our builds. Put on one zero, their energies agreed within 0.13 meV per atom in nine of ten, but about one magnetic run in fifty ended in another state."}, "notes": ["The values with spin–orbit coupling rest on a further run, with no atom moved. All the others leave it out. In our tests on six compounds, our DFT code and VASP differed by 0.01 eV per atom on average in the coupling's effect on the formation energy.", "The hull is built from a list of measured and predicted phases of these elements, in the same method. Most of those were relaxed by a learned potential and then loosely by DFT, which in a few left the potential's cell as it was.", "In our tests the cohesive energies of 22 transition metals missed by 0.4 eV per atom on average, and a compound carries its elements' errors in proportion.", "The states at the Fermi level are averaged over about 0.1 eV.", "A label such as Mg1 counts that element's sites, in the structure's order.", "The formation energy is relative to hcp Mg, fcc Pt and grey Sn.", "Our list of phases has no other structure of this formula, so none was compared.", "r²SCAN puts grey tin, the reference for Sn, about 0.1 eV per atom too far below white tin, the metal (against the real difference in Mehl et al., arXiv:2010.07168). So a metal's formation energy can be about 0.1 eV too high for each Sn atom, as our fit to measured intermetallics also finds, with a wide scatter. That changes its energy above the hull only where elemental Sn is a competing phase."], "caution": "Some of these results are doubtful; see the notes after them.", "structure": {"cell": {"a": 3.017, "c": 18.641}, "sites": [["Mg", "1a", 0, 0, 0], ["Mg", "2g", 0, 0, 0.1834], ["Mg", "2g", 0, 0, 0.3658], ["Pt", "2h", 0.5, 0.5, 0.0922], ["Pt", "2h", 0.5, 0.5, 0.2772], ["Sn", "1d", 0.5, 0.5, 0.5]], "relaxed_in": "r²SCAN", "before_relaxation": {"source": "a calculated one from the Alexandria database", "space_group": "P4/mmm", "cell": {"a": 3.287, "c": 16.045}, "sites": [["Mg", "1a", 0, 0, 0], ["Mg", "2g", 0, 0, 0.1853], ["Mg", "2g", 0, 0, 0.3697], ["Pt", "2h", 0.5, 0.5, 0.093], ["Pt", "2h", 0.5, 0.5, 0.2814], ["Sn", "1d", 0.5, 0.5, 0.5]]}}, "values": {"formation_energy_eV_per_atom": -0.753, "energy_above_hull_meV_per_atom": 58, "cohesive_energy_eV_per_atom": 4.21, "band_gap_eV": 0.0, "states_at_fermi_level_per_eV_per_atom": 0.22, "unenhanced_sommerfeld_coefficient_mJ_per_K2_per_mol_of_atoms": 0.51, "density_g_per_cm3": 9.99, "volume_Å3_per_atom": 16.96, "magnetic_order": "none", "formation_energy_with_spin_orbit_eV_per_atom": -0.721, "band_gap_with_spin_orbit_eV": 0.0, "states_at_fermi_level_with_spin_orbit_per_eV_per_atom": 0.21, "dimensions_of_bonding": 3, "is_polar": false, "nearest_neighbours_Å": {"Mg–Pt": 2.7, "Sn–Sn": 3.02}, "neighbours": {"Mg1": "8 Pt at 2.74 Å and 4 Mg at 3.02 Å", "Mg2": "8 Pt (4 at 2.73 and 4 at 2.76 Å) and 4 Mg at 3.02 Å", "Mg3": "4 Pt at 2.70 Å, 4 Mg at 3.02 Å and 4 Sn at 3.29 Å", "Pt1": "8 Mg (4 at 2.73 and 4 at 2.74 Å) and 4 Pt at 3.02 Å", "Pt2": "8 Mg (4 at 2.70 and 4 at 2.76 Å) and 4 Pt at 3.02 Å", "Sn": "4 Sn at 3.02 Å and 8 Mg at 3.29 Å"}, "lowest_mixture_of_other_formulas": [{"formula": "Mg3Pt2", "space_group": "C2/c", "share_of_atoms": 0.5, "formation_energy_eV_per_atom": -0.82, "structure_is_from": "our own calculations"}, {"formula": "MgPtSn", "space_group": "F-43m", "share_of_atoms": 0.3, "formation_energy_eV_per_atom": -0.731, "structure_is_from": "OQMD"}, {"formula": "MgPt", "space_group": "P4/mmm", "share_of_atoms": 0.2, "formation_energy_eV_per_atom": -0.912, "structure_is_by_analogy": true}], "energy_above_that_mixture_meV_per_atom": 58}, "notes_on_the_results": {"notes": ["DFT reaches this structure both by itself and after a learned potential has taken the relaxation's first steps. No distortion of lower symmetry was looked for, except any that an order of spins or orbitals brings, so the crystal may be unstable against one.", "The crystal's relaxation moved far from the starting structure.", "No lower state came from starting with parallel spins."]}, "run_times": {"relaxation_and_ground_state": ["The learned potential PET-MAD, first guess at the structure, which DFT may not use (10 atoms): 15 s on 4 vCPUs (AMD EPYC).", "Our DFT code, r²SCAN single point, 5 runs (10 atoms): from 8 s (196 k-points, light settings) to 15 s (196 k-points, spin-polarised, light settings) on 4 vCPUs (AMD EPYC), summing to 57 s.", "Our DFT code, r²SCAN relaxation, 5 runs (10 atoms): from 10 s (242 k-points, 5 steps) to 20 s (256 k-points, 11 steps) on 16 vCPUs (AMD EPYC), summing to 67 s.", "Our DFT code, r²SCAN relaxation (10 atoms, 98 k-points, 4 steps): 12 s on 4 vCPUs (AMD EPYC).", "Our DFT code, r²SCAN single point with band energies (10 atoms, 324 k-points, bands at 155 k-points): 8 s on 16 vCPUs (AMD EPYC).", "Our DFT code, r²SCAN single point with density of states (10 atoms, 98 k-points, 784-point k-mesh for the density of states): 14 s on 4 vCPUs (AMD EPYC).", "Our DFT code, r²SCAN+SOC single point with density of states (10 atoms, 98 k-points, 784-point k-mesh for the density of states): 23 s on 16 vCPUs (AMD EPYC).", "Together these used 33 vCPU-minutes."]}}